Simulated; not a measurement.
{"formula": "ScSbTe", "space_group": "Pnma", "property": "electric field gradients and quadrupole couplings", "method": {"name": "r²SCAN+rVV10", "program": "dft", "known_error": "In our tests on 74 crystals, 83 quadrupole couplings of various elements lay typically 10% from the measured ones, and within 25% four times in five, though small ones can be far off."}, "notes": ["The gradients are for atoms at rest. Vzz is the tensor's principal value of largest size. A coupling is the size of eQVzz/h, for the isotope's tabulated quadrupole moment Q (Stone, IAEA, INDC(NDS)-0833, 2021).", "Spin–orbit coupling is left out, which can move the gradients at and beside Sb and Te. In our tests it moved some heavy elements' by next to nothing, and Bi's in Bi₂Se₃ by over half.", "The remaining notes are on the crystal's structure and ground state.", "The ground state's two gaps alone don't show whether spin–orbit coupling has inverted the bands.", "Without spin–orbit coupling, a narrow gap in r²SCAN+rVV10 of a compound of Sb, Te, Hg or Tl can be too wide as well as too narrow."], "structure": {"cell": {"a": 7.58, "b": 4.077, "c": 9.785}, "sites": [["Sc", "4c", 0.2292, 0.25, 0.1603], ["Sb", "4c", 0.1194, 0.25, 0.4552], ["Te", "4c", 0.0698, 0.25, 0.8467]], "relaxed_in": "r²SCAN+rVV10", "starting_structure": "a calculated one from the Alexandria database"}, "values": {"sites": {"Sc": {"Vzz_1e21_V_per_m2": -1.53, "asymmetry": 0.4, "isotope": "45Sc", "quadrupole_coupling_size_MHz": 8.13, "highest_NQR_line_MHz": 1.71}, "Sb": {"Vzz_1e21_V_per_m2": -34.6, "asymmetry": 0.02, "Vzz_axis": "at 87° to its shortest bond (to Sb)", "isotope": "121Sb", "quadrupole_coupling_size_MHz": 454, "highest_NQR_line_MHz": 136}, "Te": {"Vzz_1e21_V_per_m2": -5.34, "asymmetry": 0.79}}}, "ground_state": {"method": "r²SCAN+rVV10", "program": "dft", "energy_above_hull_meV_per_atom": 65, "magnetic_order": "none"}, "notes_on_the_results": {"notes": ["Among the atoms of Sb, Vzz lies along 2 different directions.", "By Löwdin's projections, Sb's p orbital along the axis of Vzz holds 1.42 electrons, and the two across it 1.02 each on average. These counts move charge from anions to cations, so they compare only between sites with like neighbours, and to about 0.03 electron. In our tests such counts followed large changes of a gradient, but not always those of about 10%."]}, "run_times": {"this_property": ["r²SCAN+rVV10 single point with electric field gradients (12 atoms, 320 k-points): 11 s on 16 vCPUs (AMD EPYC).", "r²SCAN+rVV10 single point (12 atoms, 320 k-points): 17 s on 16 vCPUs (AMD EPYC).", "Together these used 7.5 vCPU-minutes."]}}